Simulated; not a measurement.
{"formula": "Sc8CoSn2", "space_group": "Immm", "property": "a calculation that gave no result", "of": {"calculation": "magnetocrystalline anisotropy", "settings": {"functional": "r2SCAN", "self-consistent": false}}, "method": {"name": "magnetocrystalline anisotropy, for the crystal as relaxed in r²SCAN", "program": "dft"}, "notes": ["The remaining notes are on the crystal's structure and ground state.", "r²SCAN puts the magnetic metals Cr, Fe and Co too low in energy beside many of their compounds, so one that has been made can seem unstable, most of all where that element is among its competing phases.", "r²SCAN can give a metal moments that are too large, or that the real one lacks, and can choose the wrong order."], "structure": {"cell": {"a": 5.065, "b": 6.464, "c": 14.774}, "sites": [["Sc", "4g", 0, 0.2428, 0], ["Sc", "4i", 0, 0, 0.1899], ["Sc", "8l", 0, 0.2414, 0.3745], ["Co", "2b", 0, 0.5, 0.5], ["Sn", "4j", 0.5, 0, 0.3148]], "relaxed_in": "r²SCAN", "starting_structure": "a calculated one from the Alexandria database"}, "ground_state": {"method": "r²SCAN", "program": "dft", "energy_above_hull_meV_per_atom": 64, "magnetic_order": "ferrimagnetic"}, "notes_on_the_results": {"notes": ["The anisotropy is not settled, since the spins' response to spin–orbit coupling could not be solved."]}, "run_times": {"this_calculation": ["r²SCAN single point with force-theorem magnetic anisotropy, stopped by an error (11 atoms, 243 k-points, spin-polarised): 76 s on 16 vCPUs (AMD EPYC)."]}}